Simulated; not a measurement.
{"formula": "Pd8Bi2Sb", "space_group": "Immm", "property": "relaxed structure and formation energy", "method": {"name": "r²SCAN", "program": "dft", "known_error": "On compounds other than oxides and halides in our tests, it missed measured formation enthalpies by 0.06 eV per atom and volumes by 1.6% on average. Its competing phases and elements may have used any of our builds. Put on one zero, their energies agreed within 0.13 meV per atom in nine of ten, but about one magnetic run in fifty ended in another state."}, "notes": ["A learned potential took the relaxation's first steps, and DFT finished it. No distortion of lower symmetry was looked for, except any that an order of spins or orbitals brings, so the crystal may be unstable against one.", "The values with spin–orbit coupling rest on a further run, with no atom moved. All the others leave it out. In our tests on four compounds of Pb, formation energies lay 0.12 eV per atom below measured enthalpies on average without the coupling, and 0.03 below with it.", "The hull is built from a list of measured and predicted phases of these elements, in the same method. Most of those were relaxed by a learned potential and then loosely by DFT, which in a few left the potential's cell as it was.", "In our tests the cohesive energies of 22 transition metals missed by 0.4 eV per atom on average, and a compound carries its elements' errors in proportion.", "Without spin–orbit coupling, which lowers free atoms of Tl, Pb, Bi and Po, the cohesive energy is too high.", "The states at the Fermi level are averaged over about 0.1 eV.", "A label such as Pd1 counts that element's sites, in the structure's order.", "The formation energy is relative to fcc Pd (ferromagnetic in r²SCAN, unlike the real metal; the moments lower that metal by about 10 meV per Pd atom), rhombohedral Bi and rhombohedral Sb."], "values": {"formation_energy_eV_per_atom": -0.281, "energy_above_hull_meV_per_atom": 37, "cohesive_energy_eV_per_atom": 3.91, "band_gap_eV": 0.0, "states_at_fermi_level_per_eV_per_atom": 0.42, "unenhanced_sommerfeld_coefficient_mJ_per_K2_per_mol_of_atoms": 0.98, "density_g_per_cm3": 11.77, "volume_Å3_per_atom": 17.84, "magnetic_order": "none", "formation_energy_with_spin_orbit_eV_per_atom": -0.245, "band_gap_with_spin_orbit_eV": 0.0, "states_at_fermi_level_with_spin_orbit_per_eV_per_atom": 0.41, "dimensions_of_bonding": 3, "is_polar": false, "nearest_neighbours_Å": {"Pd–Sb": 2.79, "Pd–Pd": 2.81, "Pd–Bi": 2.82}, "neighbours": {"Pd1": "2 Sb at 2.79 Å, 6 Pd (4 at 2.81 and 2 at 2.83 Å) and 2 Bi at 2.82 Å", "Pd2": "8 Pd (2 at 2.83 and 6 at 2.85 Å), 2 Sb at 2.89 Å and 2 Bi at 2.90 Å [cuboctahedron]", "Pd3": "1 Sb at 2.80 Å, 7 Pd (2 at 2.81, 3 at 2.85 and 2 at 2.90 Å) and 3 Bi (2 at 2.88 and 1 at 2.97 Å)", "Bi": "10 Pd at 2.82 to 2.97 Å", "Sb": "12 Pd (4 at 2.79, 4 at 2.80 and 4 at 2.89 Å) [cuboctahedron]"}, "shortest_distances_of_other_pairs_Å": {"Bi–Bi": 3.71}, "lowest_mixture_of_other_formulas": [{"formula": "Pd5Bi2", "space_group": "C2/m", "share_of_atoms": 0.545, "formation_energy_eV_per_atom": -0.256, "structure_is_from": "the Materials Project"}, {"formula": "Pd20Sb7", "space_group": "R-3", "share_of_atoms": 0.351, "formation_energy_eV_per_atom": -0.439, "structure_is_from": "the Materials Project"}, {"formula": "Pd3Bi", "space_group": "Pmma", "share_of_atoms": 0.104, "formation_energy_eV_per_atom": -0.239, "structure_is_from": "the Materials Project"}], "energy_above_that_mixture_meV_per_atom": 37}, "structure": {"cell": {"a": 4.031, "b": 8.109, "c": 12.008}, "sites": [["Pd", "4g", 0, 0.2388, 0], ["Pd", "4i", 0, 0, 0.1723], ["Pd", "8l", 0, 0.2527, 0.3368], ["Bi", "4j", 0.5, 0, 0.3454], ["Sb", "2b", 0, 0.5, 0.5]], "relaxed_in": "r²SCAN", "before_relaxation": {"source": "a calculated one from the Alexandria database", "space_group": "Immm", "cell": {"a": 4.031, "b": 8.228, "c": 12.182}, "sites": [["Pd", "4g", 0, 0.2358, 0], ["Pd", "4i", 0, 0, 0.1729], ["Pd", "8l", 0, 0.2529, 0.336], ["Bi", "4j", 0.5, 0, 0.3476], ["Sb", "2b", 0, 0.5, 0.5]]}}, "notes_on_the_results": {"notes": ["Another structure of this formula, one from Alexandria in space group C2/m, lies 9 meV per atom below the crystal. That structure has a formation energy of −0.290 eV per atom and 17.5 Å³ per atom, and is listed with 11 atoms in its primitive cell. On its own mesh of k-points, that structure's gap is zero in r²SCAN.", "No lower state came from starting with parallel spins."]}, "run_times": {"relaxation_and_ground_state": ["The learned potential PET-MAD, first guess at the structure, which DFT may not use (11 atoms): 18 s on 4 vCPUs (AMD EPYC).", "r²SCAN single point, 5 runs (11 atoms): from 11 s (144 k-points, light settings) to 45 s (432 k-points) on 4 vCPUs (Intel Xeon), summing to 2.2 min.", "r²SCAN relaxation (11 atoms, 189 k-points, 6 steps): 22 s on 16 vCPUs (Intel Xeon).", "r²SCAN single point with band energies (11 atoms, 288 k-points, bands at 193 k-points): 9 s on 16 vCPUs (AMD EPYC).", "r²SCAN single point with density of states (11 atoms, 128 k-points, 1,024-point k-mesh for the density of states): 25 s on 16 vCPUs (Intel Xeon).", "r²SCAN+SOC single point with density of states (11 atoms, 128 k-points, 1,024-point k-mesh for the density of states): 78 s on 16 vCPUs (Intel Xeon).", "Together these used 46 vCPU-minutes."]}}